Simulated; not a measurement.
{"formula": "CuGa2AsSe2", "space_group": "I-4m2", "property": "point defect", "of": {"defect": "Se vacancy"}, "method": {"name": "r²SCAN supercell at one k-point, searched from several starting structures in PBEsol, corrected for its size, and set against HSE06's band edges", "program": "VASP 6.6.1, with our DFT code for the band edges and the permittivity, and pydefect 0.10.1 for the correction", "known_error": "Seven anion vacancies' levels were 0.6 eV from measured ones on average; formation energies were 0.5 eV off for Schottky and Frenkel pairs, nearly all in halides, and a like calculation of neutral oxygen vacancies was 0.8 eV off."}, "notes": ["Charges from +2 to −4 were calculated, in a supercell of 54 atoms whose images lie 11.9 Å apart. There, at one mean-value k-point, away from Γ, VASP relaxed 19 defect structures with PBEsol, and then, with r²SCAN, the best at each charge that the defect held. A relaxation stops, often at its first step in the second functional, once it is predicted to gain under 4 meV more in the first or 8 meV in the second, and that gain is counted. One that runs out of steps may have up to 50 meV left. The size correction (after Kumagai and Oba) uses a static permittivity of 11.2 to 12.2 by axis, from our DFT code's perturbation theory with r²SCAN. That functional gives this crystal a direct gap of only 0.19 eV, so the permittivity is a rough one, from a coarse k-mesh that avoids the points of high symmetry.", "Only the nearest neighbours are listed, so longer bonds may be left out.", "The remaining notes are on the crystal's structure and ground state.", "r²SCAN puts Cu's and Ag's filled d levels too high, so such a compound's gap is typically 0.6 to 1.1 eV too narrow, and can close."], "caution": "Some of these results are doubtful; see the notes after them.", "structure": {"cell": {"a": 3.963, "c": 16.921}, "sites": [["Cu", "2a", 0, 0, 0], ["Ga", "4e", 0, 0, 0.3337], ["As", "2c", 0, 0.5, 0.25], ["Se", "4f", 0, 0.5, 0.5803]], "relaxed_in": "r²SCAN", "starting_structure": "a calculated one, made by putting other elements into a structure from the Materials Project or the Crystallography Open Database and relaxing it with the learned potential PET-OMat"}, "values": {"host_band_gap_eV": 0.89, "stable_charges": [0, -1, -2], "further_charges_may_be_stable": true, "transition_levels": [{"charges": "0/-1", "above_valence_band_eV": null, "below_conduction_band_eV": null}, {"charges": "-1/-2", "above_valence_band_eV": null, "below_conduction_band_eV": null}], "formation_energy_with_fermi_level_at_valence_band_top_eV": {"0": null, "-1": null, "-2": 3.67}, "formation_energy_with_fermi_level_in_mid_gap_eV": null, "growth_for_these_energies": {"favours_the_defect": "most", "chemical_potentials_from_elements_at_0_K_eV": {"Se": -0.91}, "in_equilibrium_with": ["the phases into which the crystal would decompose, in its place", "elemental Cu", "solid GaAs from the Materials Project", "solid GaSe from the Materials Project"]}, "opposite_growth": {"chemical_potentials_from_elements_at_0_K_eV": {"Se": -0.57}, "in_equilibrium_with": ["the phases into which the crystal would decompose, in its place", "elemental As", "solid CuGaSe₂ from the Materials Project", "solid Ga₂Se₃ from the Materials Project"], "adds_to_formation_energy_eV": 0.34}, "unpaired_electrons": {"0": 0, "-1": 1, "-2": 0}}, "ground_state": {"method": "r²SCAN", "program": "our DFT code", "energy_above_hull_meV_per_atom": 12, "magnetic_order": "none"}, "notes_on_the_results": {"notes": ["Aligned by the mean electrostatic potential, HSE06's valence-band top lies 0.51 eV below r²SCAN's, and its conduction-band bottom 0.19 eV above r²SCAN's, whose gap is 0.19 eV with the supercell's settings. Unless it is said below, a deep level stays put while those edges move, so its depth changes by that edge's shift.", "It isn't clear whether one of its orbitals shifts with a band edge from r²SCAN to HSE06, which leaves its acceptor level (between 0.10 and 0.60 eV above the valence-band top), its formation energy and its level (−1/−2) unsettled.", "At a charge of 0, its 2 nearest Cu (at first 2.40 Å away) move about 0.55 Å outwards, and its 2 nearest Ga (at first 2.46 Å away) move about 0.45 Å inwards. At a charge of −1, with one unpaired electron and 57% of the atoms' spin on two Ga, two Cu and two Se, one Cu atom nearby moves 1.2 Å towards the site, and then has 1 Cu at 2.47 Å, 2 Ga at 2.55 to 2.69 Å and 2 Se at 2.64 to 2.74 Å, while one other Cu atom moves 1.1 Å towards the site. At a charge of −2, one Cu atom nearby moves 1.2 Å towards the site, and then has 1 Cu at 2.46 Å, 2 Ga at 2.49 to 2.63 Å and 2 Se at 2.62 to 2.74 Å, while one other Cu atom moves 1.1 Å towards the site.", "These energies put the crystal 12 meV per atom above its competing phases of other formulas, which is within the functional's error, so it is taken as level with them, which narrows the chemical potentials' range or fixes them.", "At a charge of −1 the defect can capture a hole from the valence-band top, which frees 0.60 eV. Its luminescence isn't settled, since its level (0/−1) turns on whether one of its orbitals moves with a band edge, which is in doubt, so these numbers are only for information. The atoms then rearrange, by 20.9 amu^½ Å in mass-weighted distance, and give 0.17 eV to phonons, so the emission peaks at 0.43 eV. Of that relaxation, 0.03 eV is the correction for the cell's size, mostly for the ions' polarisation beyond it. The motion and its forces are only those within the cell. An atom moves by 1.5 Å or more, so that distance is too long if a like site lies nearer. By the forces that set off that motion, the phonons' mean energy is 12 meV, and so the Huang–Rhys factor is 14. That makes the band 0.11 eV wide at half its height in the cold, and 0.22 eV at 300 K. The two states' parabolas cross 0.27 eV up, which is the classical barrier to capture without light. Any error in HSE06's gap passes into these energies.", "These numbers aren't settled, and are only for information. With the Fermi level at the valence-band top, the formation energy came out at 2.22 eV at a charge of 0 and 2.83 eV at −1. Counted from the valence-band top, the runs put the level (0/−1) at 0.60 eV and the level (−1/−2) at 0.85 eV. In mid-gap the formation energy came out at 2.22 eV.", "With the Fermi level at the valence-band top, the formation energy is 5.88 eV at a charge of −3 and 7.74 eV at −4. By these runs those charges are never stable, and in a larger cell the defect may not keep them."]}, "run_times": {"this_property": ["Our DFT code, r²SCAN single point (6 atoms, 64 k-points): 6 s on 4 vCPUs (AMD EPYC).", "Our DFT code, HSE06 single point with band energies, 2 runs (6 atoms, 147 k-points): 45 s (bands at 1 k-point) and 72 s (bands at 3 k-points) on 16 vCPUs (AMD EPYC).", "Our DFT code, HSE06 single point (6 atoms, 147 k-points): 40 s on 16 vCPUs (AMD EPYC).", "Our DFT code, r²SCAN single point with band energies (6 atoms, 144 k-points, bands at 4 k-points): 8 s on 4 vCPUs (AMD EPYC).", "Our DFT code, r²SCAN DFPT permittivity and Born charges with their ground state (6 atoms, 64 k-points): 4.4 min on 4 vCPUs (AMD EPYC).", "Our DFT code, r²SCAN DFPT Γ-point phonons with their ground state (6 atoms, 64 k-points): 14 min on 4 vCPUs (AMD EPYC).", "pydefect, finite-size charge corrections, 21 runs: 2 to 3 s each on 4 vCPUs, summing to 46 s.", "Its runs, timed or not, include those on the perfect crystal, and any on an element, but not those behind its hull of competing phases."]}}